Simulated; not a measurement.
{"formula": "KZnF3", "space_group": "Pm-3m", "property": "orbital make-up of the electronic states", "method": {"name": "r²SCAN, with Löwdin's projections of the states", "program": "our DFT code", "known_error": "In our tests on 61 crystals, our DFT code and VASP agreed within 0.05 eV on a centre and 1 point on a share nine times in ten, but another choice of orbitals often changes a share by 10 to 60% of itself, and typically moves a centre by 0.1 eV, or by 0.3 for an early metal's d and 0.7 for a metal's p."}, "notes": ["Our DFT code projects the states on free atoms' orbitals, made orthogonal by Löwdin's method, and our own script averages over energy, so counts and shares are approximate.", "A shell's centre is the mean energy of the middle 80% of its filled states, over all its element's atoms, and its marks are the means around their 10% and 90% points. Its count includes its share of the bonds, so a formally empty shell has one too.", "What a shell has below the lowest energy that is counted, as in the 2s bands of N, O and F, is left out, so its count can be short.", "In our tests against measurement (in arXiv:1505.05245 and arXiv:2007.11150), r²SCAN put the d states of Zn and Cd 1.6 to 3.2 eV too high.", "Energies are from the valence-band top, and states are counted down to −12 eV, or −17 for K 3p and Zn 3d. A shell may have gaps between its marks, so its centre is a mean and needn't be a level. Weight in a distant band can pull a mark far out, and the centre too.", "The shares of the highest filled and the lowest empty state are means over any states that are degenerate with them. Those within 0.3 eV can differ, since a flatter band nearby can outweigh that state.", "The remaining notes are on the crystal's structure and ground state.", "The gap of a halide in r²SCAN is typically 25 to 35% too narrow, by our tests."], "caution": "Some of these results are doubtful; see the notes after them.", "structure": {"cell": {"a": 4.046}, "sites": [["K", "1a", 0, 0, 0], ["Zn", "1b", 0.5, 0.5, 0.5], ["F", "3c", 0, 0.5, 0.5]], "relaxed_in": "r²SCAN", "starting_structure": "a calculated one from the Open Quantum Materials Database"}, "values": {"filled_shells": {"K 3p": {"electrons_per_atom": 6.0, "centre_eV": -10.81, "lower_mark_eV": -10.9, "upper_mark_eV": -10.7}, "Zn 3d": {"electrons_per_atom": 10.0, "centre_eV": -3.31, "lower_mark_eV": -4.9, "upper_mark_eV": -1.4}, "F 2p": {"electrons_per_atom": 5.8, "centre_eV": -2.76, "lower_mark_eV": -5.0, "upper_mark_eV": -1.5}}, "shares_within_0.3_eV_of_the_valence_band_top_percent": {"F 2p": 57, "Zn 3d": 42, "the rest": 1}, "shares_within_0.3_eV_of_the_conduction_band_bottom_percent": {"F 2p": 2, "the rest": 98}, "shares_of_the_highest_filled_state_percent": {"F 2p": 58, "Zn 3d": 41}, "shares_of_the_lowest_empty_state_percent": {"the rest": 100}}, "ground_state": {"method": "r²SCAN", "program": "our DFT code", "energy_above_hull_meV_per_atom": 0, "magnetic_order": "none"}, "notes_on_the_results": {"notes": ["The highest energy at which K 3p holds most of the states is −10.71 eV, and the next band begins 4.45 eV above that.", "The rest of the states lies in shells that aren't named, such as most elements' outer s, or in no orbital, as between the atoms. At the conduction-band bottom it is so large that the named shells are a poor description. Most metals' empty p shells aren't projected on, so their neighbours' counts and shares take in part of that weight.", "The remaining notes are on the crystal's structure and ground state.", "The crystal's relaxation began in space group I4/mcm with 10 atoms in the primitive cell, and ended within 0.03 Å of the higher symmetry of space group Pm-3m."]}, "run_times": {"this_property": ["Our DFT code, r²SCAN single point with density of states (5 atoms, 6×6×6 k-mesh, 14×14×14 k-mesh for the density of states): 9 s on 4 vCPUs (Intel Xeon)."]}}